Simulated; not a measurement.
{"material": "amorphous Ge₁₈Sb₁₇Se₆₅", "family": "infrared chalcogenide glasses", "design": {"base": "Se", "second": "Ge", "second_percent": 18, "third": "Sb", "third_percent": 17, "fourth": null, "fourth_percent": 0}, "nominal_atomic_percent": {"Ge": 18.0, "Sb": 17.0, "Se": 65.0}, "method": "One cell of this glass, which learned potentials quenched from the melt and DFT then relaxed. One cell's values scatter about the glass's. The melts were cooled under a load, which was chosen to bring six trial glasses near their measured densities. So fast a quench leaves more disorder than a real glass has, and the composition may really crystallise or unmix. VASP then calculated the cells in r²SCAN+rVV10 at one k-point, without spin. A cell counts as relaxed if no force is over 0.15 eV/Å. A learned potential proposes how the ions follow a strain or a field, and directions in which it slides are pinned. That can leave one cell's modulus a fifth too high. The moduli are Voigt's averages, an upper bound. Neighbours are counted within 0.4 Å of the sum of their covalent radii but not across four-membered rings, and their means are over the atoms. The mean bond length averages each kind of bond's median. The formation energy is from the elements' crystals and molecules, whose runs had their own cutoff and k-meshes, with no correction. The electrons' responses are plain r²SCAN's. The spectrum is of independent electrons on a finer mesh, with the empty bands raised by HSE06's shift. Tauc's line is fitted where α is 100,000 to 400,000 per cm. The index is at 1550 nm, from that spectrum alone. The index leaves out the defects' absorption, below the Tauc gap or under 0.25 eV in r²SCAN. A nearly gapless cell's index can be a fifth from the others'.", "check_against_measurements": {"summary": "Against measurements on chalcogenide films and glasses, this method's mean error, and its root-mean-square error in a change, were: density 3% low and 4% (32 cases, and 1 with no value); Young's modulus 14% low and 20% (32 cases); index 7% high and 11% (18 cases); dielectric constant κ 4% high and 24% (8 cases, and 2 with no value); Tauc gap 22% low and 29% (27 cases). Over amorphous materials of all sorts, they were 1% high and 2% for 50 bond lengths, and 1% high and 13% for 53 coordination numbers. Between like materials the Tauc gap did no better than predicting no change. There were too few cases to judge dielectric constant κ. No formation energy or thermal conductivity was compared.", "properties": {"density": {"bar": "met", "least_change_taken_as_resolved": "10%"}, "Young's modulus": {"bar": "missed, with an error in a change of 20%, against a bar of 13% and 44% for predicting no change", "least_change_taken_as_resolved": "22%"}, "refractive index": {"bar": "missed, with an error in a change of 11%, against a bar of 3.5% and 22% for predicting no change", "least_change_taken_as_resolved": "13%"}, "mean bond length": {"bar": "missed, with an error in a change of 2.7% among films, against a bar of 2% and 22% for predicting no change", "least_change_taken_as_resolved": "4%"}, "mean coordination number": {"bar": "missed, with an error in a change of 13% (15% among films), against a bar of 10% and 69% for predicting no change", "least_change_taken_as_resolved": "17%"}}, "failed": {"Tauc gap, between like materials": "an error in a change of 29%, against a bar of 9% and 24% for predicting no change"}}, "atoms_in_the_cell": {"Ge": 18, "Sb": 16, "Se": 64}, "density_g_per_cm3": 4.672, "youngs_modulus_gpa": 16.636, "mean_coordination": 2.592, "mean_bond_length_angstrom": 2.486, "formation_energy_ev_per_atom": -0.186, "static_dielectric_constant": 12.822, "refractive_index": 2.8, "tauc_gap_ev": 1.448, "bulk_modulus_gpa": 14.486, "shear_modulus_gpa": 6.356, "electronic_dielectric_constant": 8.082, "hse06_gap_between_levels_at_gamma_ev": 0.669, "failures": [], "structure_from_the_learned_potential": {"cubic_cell_side_angstrom": 14.393, "positions_angstrom": {"Ge": [[9.148, 2.012, 13.167], [2.513, 2.158, 11.618], [14.346, 11.189, 3.576], [2.5, 5.831, 10.882], [3.739, 10.989, 7.725], [12.43, 14.172, 4.648], [7.928, 10.068, 2.382], [5.783, 4.607, 3.708], [12.434, 6.002, 0.711], [8.952, 6.239, 8.787], [0.769, 10.704, 0.225], [7.352, 7.915, 11.363], [5.498, 12.921, 1.917], [4.123, 0.633, 8.846], [11.756, 12.152, 9.801], [12.698, 6.314, 4.501], [6.625, 7.617, 14.362], [1.878, 8.636, 8.625]], "Sb": [[7.953, 3.706, 6.128], [13.837, 1.776, 12.923], [4.105, 1.307, 4.225], [0.239, 7.227, 12.952], [9.414, 3.077, 9.732], [9.475, 13.787, 2.378], [13.2, 3.254, 2.636], [9.251, 12.963, 11.9], [5.846, 1.609, 13.83], [9.368, 7.373, 4.675], [6.692, 14.148, 6.451], [1.841, 4.705, 5.971], [7.481, 9.712, 8.185], [1.17, 12.546, 11.854], [13.767, 10.737, 7.282], [0.528, 1.456, 7.039]], "Se": [[3.145, 10.246, 9.908], [12.207, 1.188, 6.451], [6.703, 9.556, 12.968], [5.346, 3.96, 5.951], [8.144, 4.359, 3.587], [5.572, 10.529, 2.15], [9.244, 11.531, 1.061], [0.184, 13.142, 4.96], [7.159, 5.992, 12.73], [3.877, 0.226, 11.188], [0.468, 1.934, 10.492], [8.666, 9.947, 4.646], [3.974, 3.987, 11.285], [7.115, 11.993, 9.514], [13.064, 9.692, 4.825], [5.036, 6.86, 3.315], [2.899, 2.475, 8.186], [5.915, 8.039, 9.517], [3.07, 7.488, 12.381], [14.332, 10.297, 12.422], [14.314, 3.981, 7.484], [11.035, 11.063, 11.798], [2.191, 10.455, 3.108], [0.177, 5.454, 11.053], [11.841, 7.1, 13.176], [11.994, 7.507, 2.549], [5.628, 10.335, 6.462], [7.788, 6.963, 6.78], [2.596, 12.061, 14.138], [13.952, 8.59, 8.885], [4.518, 3.085, 2.357], [10.85, 4.881, 8.453], [10.438, 3.659, 12.053], [10.459, 0.136, 13.757], [13.367, 11.675, 1.487], [10.524, 14.179, 9.998], [8.449, 12.668, 7.693], [11.483, 7.401, 6.251], [11.323, 3.921, 0.963], [6.13, 13.413, 14.079], [11.199, 10.872, 7.881], [6.39, 1.206, 8.57], [11.912, 4.097, 4.733], [0.674, 6.558, 4.584], [1.502, 2.251, 4.584], [9.52, 8.009, 10.307], [7.368, 1.362, 11.695], [0.383, 5.573, 0.628], [3.198, 13.329, 7.393], [1.404, 8.837, 1.605], [2.931, 6.498, 8.572], [12.495, 0.782, 2.457], [3.354, 13.841, 2.523], [13.477, 13.642, 12.986], [10.678, 12.597, 4.421], [2.201, 9.637, 6.472], [8.38, 7.878, 1.536], [13.991, 12.72, 9.406], [4.574, 6.84, 1.014], [6.975, 13.982, 3.394], [7.894, 2.672, 0.673], [1.891, 1.945, 13.873], [7.364, 4.704, 9.625], [8.698, 1.21, 5.687]]}}, "structure_relaxed_by_dft": {"cubic_cell_side_angstrom": 14.347, "positions_angstrom": {"Ge": [[9.142, 2.021, 13.151], [2.464, 2.174, 11.664], [0.085, 11.246, 3.472], [2.564, 5.881, 10.838], [3.639, 11.039, 7.826], [12.502, 14.12, 4.573], [7.912, 10.066, 2.362], [5.802, 4.613, 3.733], [12.473, 6.017, 0.745], [8.894, 6.233, 8.764], [0.796, 10.714, 0.091], [7.332, 7.849, 11.371], [5.53, 12.881, 1.923], [4.129, 0.71, 8.873], [11.618, 12.041, 9.589], [12.605, 6.308, 4.585], [6.619, 7.579, 0.017], [1.854, 8.553, 8.653]], "Sb": [[8.038, 3.698, 6.11], [13.731, 1.702, 12.942], [4.132, 1.342, 4.232], [0.411, 7.276, 13.102], [9.405, 3.054, 9.752], [9.505, 13.749, 2.321], [13.136, 3.316, 2.753], [9.257, 13.012, 11.771], [5.837, 1.624, 13.821], [9.293, 7.446, 4.672], [6.63, 14.156, 6.41], [1.862, 4.706, 5.94], [7.232, 9.579, 8.213], [1.272, 12.464, 11.674], [13.417, 10.248, 7.308], [0.561, 1.49, 7.032]], "Se": [[3.12, 10.134, 9.977], [12.214, 1.18, 6.373], [6.679, 9.512, 12.944], [5.41, 3.899, 5.97], [8.164, 4.413, 3.576], [5.563, 10.482, 2.061], [9.247, 11.488, 1.022], [0.327, 13.114, 4.919], [7.222, 5.935, 12.765], [3.882, 0.256, 11.21], [0.412, 2.09, 10.532], [8.496, 9.968, 4.671], [3.943, 4.011, 11.388], [6.806, 11.907, 9.51], [13.068, 9.727, 4.7], [5.026, 6.855, 3.366], [2.876, 2.548, 8.254], [5.814, 7.8, 9.595], [3.202, 7.555, 12.291], [14.334, 10.217, 12.257], [14.271, 4.004, 7.432], [10.958, 11.017, 11.617], [2.264, 10.377, 3.011], [0.2, 5.718, 11.018], [11.948, 7.217, 13.203], [11.96, 7.519, 2.613], [5.317, 10.089, 6.482], [7.71, 6.936, 6.752], [2.64, 12.082, 13.896], [13.865, 8.232, 8.955], [4.547, 3.104, 2.344], [10.802, 4.87, 8.431], [10.412, 3.702, 12.057], [10.518, 0.137, 13.638], [13.409, 11.749, 1.406], [10.552, 14.137, 9.774], [8.191, 12.461, 7.68], [11.397, 7.455, 6.317], [11.277, 3.997, 1.061], [6.161, 13.4, 14.047], [10.899, 10.671, 7.767], [6.382, 1.274, 8.526], [11.753, 4.121, 4.819], [0.627, 6.556, 4.604], [1.541, 2.237, 4.569], [9.458, 8.044, 10.242], [7.359, 1.385, 11.668], [0.428, 5.431, 0.694], [3.196, 13.357, 7.407], [1.404, 8.83, 1.439], [2.961, 6.462, 8.47], [12.54, 0.832, 2.402], [3.396, 13.787, 2.557], [13.451, 13.511, 12.677], [10.761, 12.546, 4.318], [1.882, 9.822, 6.6], [8.398, 7.865, 1.555], [13.919, 12.291, 8.891], [4.578, 6.803, 1.055], [7.057, 13.849, 3.421], [7.912, 2.641, 0.729], [1.824, 1.899, 13.912], [7.347, 4.66, 9.615], [8.725, 1.182, 5.733]]}}, "run_times": ["melt and quench on a learned NEP in LAMMPS, and an anneal on PET-MAD-S 1.6, 6 runs (98 to 102 atoms): 834 to 883 s each on 4 vCPUs (AMD EPYC).", "r²SCAN+rVV10 relaxation in VASP, 6 runs (98 to 102 atoms): 378 to 1,311 s each on 16 vCPUs (AMD EPYC, Intel Xeon).", "r²SCAN response to a field in VASP, 4 runs (98 to 102 atoms): 921 to 1,994 s each on 16 vCPUs (AMD EPYC, Intel Xeon).", "r²SCAN+rVV10 force constants in VASP, 4 runs (98 to 102 atoms): 414 to 654 s each on 16 vCPUs (AMD EPYC, Intel Xeon).", "r²SCAN+rVV10 elastic constants in VASP, 6 runs (98 to 102 atoms): 692 to 1,683 s each on 16 vCPUs (AMD EPYC, Intel Xeon).", "HSE06 levels in VASP, 4 runs (98 to 102 atoms): 95 to 159 s each on 16 vCPUs (AMD EPYC, Intel Xeon).", "r²SCAN optical spectrum in VASP, 4 runs (98 to 102 atoms): 358 to 599 s each on 16 vCPUs (AMD EPYC, Intel Xeon)."]}